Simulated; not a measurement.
{"material": "amorphous La₅₀Ti₅₀ oxide", "nominal_atomic_percent": {"La": 18.18, "O": 63.64, "Ti": 18.18}, "how_its_cells_were_made": "The learned potential PET-MAD-S 1.6 cooled 6 melts of about 99 atoms (starting temperature 3400 to 3900 K) at 75 to 86 K/ps, with its pressure corrected to DFT's, to 45% of their starting temperature, and then to 300 K in a few ps. VASP, in r²SCAN+rVV10 without spin, then relaxed each glass's atoms and volume at 0 K. Springs kept the hot anions from pairing. So fast a quench leaves more disorder than a real glass has, and the composition may really crystallise or unmix.", "cell": "Number 3 of 6. One cell's values scatter about the glass's.", "atoms_in_the_cell": {"La": 18, "O": 63, "Ti": 18}, "structure": {"method": "A learned potential's quench, last relaxed in r²SCAN+rVV10 by our DFT code.", "cubic_cell_side_angstrom": 11.213, "positions_angstrom": {"La": [[3.15, 3.09, 9.3], [4.37, 5.8, 11.12], [4.78, 2.29, 5.73], [0.22, 0.17, 2.63], [9.51, 9.93, 7.14], [7.74, 0.54, 2.31], [4.42, 6.29, 7.24], [2.33, 3.75, 2.64], [0.95, 1.38, 5.71], [2.18, 8.86, 5.51], [1.06, 7.88, 9.03], [6.12, 8.93, 5.11], [7.88, 5.26, 5.3], [2.22, 8.14, 1.65], [8.0, 4.25, 0.63], [9.81, 3.57, 8.22], [9.35, 8.4, 0.35], [6.41, 0.2, 9.45]], "O": [[4.21, 7.84, 5.55], [5.36, 9.69, 10.83], [2.0, 5.29, 9.81], [3.08, 8.32, 7.99], [6.99, 1.54, 4.77], [3.82, 1.07, 10.98], [0.23, 0.62, 0.28], [4.03, 9.33, 2.94], [2.26, 5.77, 1.28], [4.37, 10.57, 8.5], [3.06, 1.36, 7.04], [8.46, 9.34, 5.02], [2.27, 10.03, 9.89], [6.97, 9.61, 7.63], [8.11, 6.65, 1.1], [9.4, 1.44, 3.7], [8.45, 10.89, 0.05], [3.1, 7.84, 10.65], [4.95, 7.54, 1.41], [10.28, 1.93, 9.75], [9.66, 5.67, 7.08], [1.4, 3.24, 0.38], [10.8, 7.83, 2.34], [0.79, 3.27, 7.21], [1.78, 1.21, 9.33], [9.49, 10.04, 2.4], [2.63, 3.34, 4.97], [11.12, 9.77, 4.53], [1.68, 7.22, 3.75], [11.11, 8.17, 6.88], [1.51, 6.2, 7.01], [0.23, 7.04, 11.05], [11.15, 4.79, 2.35], [5.52, 2.15, 8.29], [4.04, 3.53, 0.63], [5.39, 7.55, 9.17], [3.34, 4.22, 7.26], [9.72, 3.45, 5.13], [3.94, 1.9, 2.87], [5.34, 0.06, 1.94], [1.31, 10.55, 7.08], [0.6, 2.34, 3.32], [6.96, 9.05, 2.14], [10.45, 4.36, 10.69], [8.51, 7.86, 9.33], [7.95, 3.02, 6.92], [0.55, 5.2, 4.94], [5.16, 4.72, 9.14], [2.21, 10.61, 1.45], [8.49, 4.27, 3.03], [9.96, 6.95, 4.59], [10.57, 9.75, 9.63], [4.78, 11.08, 4.87], [8.62, 0.27, 8.71], [6.86, 7.0, 6.81], [7.77, 3.9, 9.45], [9.87, 0.89, 6.37], [6.56, 2.12, 0.78], [5.9, 4.41, 6.44], [6.78, 6.85, 3.92], [2.17, 11.12, 4.2], [9.62, 2.47, 1.39], [6.03, 5.2, 1.57]], "Ti": [[5.36, 9.42, 1.46], [0.1, 6.33, 3.37], [9.78, 8.88, 3.83], [3.84, 11.16, 3.38], [10.92, 2.61, 0.1], [7.05, 7.95, 8.35], [1.81, 4.41, 6.29], [10.97, 6.47, 6.22], [8.62, 1.91, 5.47], [9.77, 0.11, 10.1], [10.0, 3.29, 3.28], [4.77, 1.94, 1.12], [2.09, 0.22, 11.0], [2.6, 11.21, 8.16], [0.9, 5.3, 0.0], [6.43, 3.71, 8.2], [6.59, 6.83, 2.13], [4.07, 8.91, 9.49]]}}, "density": {"method": "The volume that VASP's r²SCAN+rVV10 gave after the learned potential's quench.", "known_error": "It was 4% from the measured density (root mean square) in 45 oxide glasses and dense films.", "g_per_cm3": 5.15}, "thermal_conductivity": {"method": "Calculated by the harmonic theory of Allen and Feldman, in r²SCAN+rVV10 without spin, by our plane-wave PAW DFT code. That relaxed the cell's atoms again at its volume, to 0.003 eV/Å, and found its force constants by perturbation theory, at 500 eV and Γ. They were interpolated to 4×4×4 wavevectors, with the long-ranged forces of the Born charges. A mode's diffusivity sums its couplings to the others by the heat flux, and we gave that sum's delta function a Gaussian's standard deviation of 1 meV, which is four spacings of the lower half of the modes. The modes have Bose–Einstein statistics, and the structure is frozen at every temperature. Anharmonicity, the long free paths of sound waves, any electrons' heat and a film's interfaces are left out.", "known_error": "It usually reads low, and it failed its check on films. For about 55 bulk oxide glasses at room temperature, it gave a median 0.8 of the measured value, and 0.65 to 1.1 for eight in ten. About a quarter of those were measured as diffusivities, which we multiplied by our own heat capacities. For 19 oxide and nitride films the median was 0.8 too, but that range was 0.5 to 1.6, and it predicted the changes between one laboratory's films no better than assuming none. In–Zn and In–Ga–Zn oxides read 0.45 to 0.75, and no oxide of Hf or Zr could be checked. Other temperatures are nearly unchecked, and the cold values can be much lower still, as Si₃N₄'s was at 100 K.", "at_300_k_w_per_m_k": 0.757, "along_x_y_and_z_at_300_k_w_per_m_k": [0.739, 0.781, 0.75], "by_temperature_w_per_m_k": {"100 K": 0.392, "150 K": 0.529, "200 K": 0.631, "250 K": 0.704, "300 K": 0.757, "400 K": 0.823, "500 K": 0.861, "600 K": 0.883}}, "dielectric_response": {"method": "Perturbation theory in r²SCAN+rVV10 by our DFT code, on a shifted 2×2×2 mesh, with the ions' part from the harmonic modes at Γ. One soft mode can dominate that part in a cell.", "known_error": "These weren't themselves checked against measurements. In 356 oxide cells both constants were a median 2% above those of a method in VASP, whose static constant erred by about 25% against measured oxides. That one was 1.6 to 1.8 times too high for five of nine films with much La or Zr, and only 0.4 to 0.6 of the four highest measured constants, those of Nb₂O₅, SrTa₂O₆, LaLuO₃ and a bismuth borate.", "electronic_dielectric_constant": 4.4, "static_dielectric_constant": 22.1, "mean_born_charges_e": {"La": 4.33, "O": -2.46, "Ti": 4.29}}, "run_times": ["r²SCAN+rVV10 relaxation, perturbation theory with a field and Allen–Feldman sums in our DFT code (99 atoms): 584 s on 16 vCPUs (AMD EPYC)."]}